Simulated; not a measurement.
{"formula": "Fe2ScF9", "space_group": "P-3m1", "property": "magnetic ordering temperature, exchange couplings and magnons", "method": {"name": "r²SCAN+U (U = 2.5 eV on Fe) fit to collinear orders' energies, with a classical Monte Carlo", "program": "The DFT code and UppASD 6.0.2", "known_error": "On oxides and fluorides with a U it was mostly too low, and came within a quarter of the measured ordering temperature for 7 of 9 in our first test but only 1 of 11 in a second, where it gave 0.1 to 2 times the measured one, and it was far too high for a ferromagnetic iodide."}, "notes": ["The couplings are from the energies of collinear orders, with the relaxed crystal held. 12 runs were made, in cells of up to 24 atoms. The k-meshes have 24 to 64 points.", "The magnons are from linear spin-wave theory without anisotropy.", "The Curie–Weiss temperature is much rougher than an ordering temperature, and can have the wrong sign where couplings compete.", "A coupling's neighbours are the number of such pairs that an atom of its first site has, on average.", "With the same couplings, quantum spins S would have mean-field and Curie–Weiss temperatures (S + 1)/S times as large as these classical ones.", "With a U the couplings and magnons may still be too strong. Classical spins order too low, which can hide that in the temperature.", "The remaining notes are on the crystal's structure and ground state.", "In our tests on five chlorides and bromides, the gap in r²SCAN with a U was up to 1.5 eV too narrow. We have tested no fluoride, whose gap may be several eV too narrow.", "r²SCAN+U can choose the wrong magnetic order, or give one to a crystal that really has none."], "values": {"neel_temperature_K": 161, "mean_field_temperature_K": 335, "curie_weiss_temperature_K": -335, "model_keeps_the_order": true, "magnon_bandwidth_meV": 35, "fastest_magnon_speed_km_per_s": 12, "slowest_magnon_speed_km_per_s": 4.4, "mean_spins_with_what_they_induce_μB": {"Fe": 5.0}, "chief_couplings": [{"pair": "Fe–Fe", "distance_Å": 3.87, "neighbours": 3, "spins": "opposed", "J_meV": -28.4}, {"pair": "Fe–Fe", "distance_Å": 5.61, "neighbours": 3, "spins": "opposed", "J_meV": -0.45}]}, "structure": {"cell": {"a": 5.535, "c": 6.786}, "sites": [["Fe", "2d", "1/3", "2/3", 0.3394], ["Sc", "1a", 0, 0, 0], ["F", "3f", 0.5, 0, 0.5], ["F", "6i", 0.1702, 0.8298, 0.1729]], "relaxed_in": "r²SCAN+U (U = 2.5 eV on Fe)", "starting_structure": "a calculated one, made by putting other elements into a structure from the Materials Project or the Crystallography Open Database and relaxing it with the learned potential PET-OMat"}, "ground_state": {"method": "r²SCAN+U", "program": "dft", "energy_above_hull_meV_per_atom": 12, "magnetic_order": "antiferromagnetic"}, "notes_on_the_results": {"notes": ["They are fitted to E = −Σ J e·e over pairs of unit vectors, so a positive J favours parallel spins. There are 5 couplings, out to 6.8 Å, which take in those of longer bonds. Of the couplings, 3 are too small to tell from none, and taken as none. The fit misses the energies by 0.80 meV per spin, where those energies span 87 meV per spin.", "All of one atom's couplings add up to: Fe +86.7 meV. In such a sum each counts as positive where it favours this order. In the model, parallel spins lie 87 meV per spin above this order, with the structure held.", "In the model this order is stable against every small turn, so no spiral, canting or other order lies lower."]}, "run_times": {"this_property": ["r²SCAN+U single point, 9 runs (spin-polarised): from 9 s (12 atoms, 4×4×4 k-mesh) to 38 s (24 atoms, 24 k-points) on 4 vCPUs (AMD EPYC), summing to 2.9 min.", "r²SCAN+U single point, 3 runs (24 atoms, 36 k-points, spin-polarised): 8 to 11 s each on 16 vCPUs (AMD EPYC), summing to 29 s.", "UppASD, classical Heisenberg Monte Carlo temperature scan with the model's ground state and spin waves (2 spins and 6 couplings per cell, supercells of some thousands of spins): 13 s on 16 vCPUs (Intel Xeon).", "Together these used 23 vCPU-minutes."]}}